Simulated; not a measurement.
{"formula": "Co5NiIr6", "space_group": "Immm", "property": "altermagnetism and spin splitting", "method": {"name": "r²SCAN", "program": "dft", "known_error": "Its classing of a given order agreed with a second analysis for all 137 antiferromagnets in our tests, so it is as sure as the calculated order and structure."}, "notes": ["The values leave out spin–orbit coupling.", "The remaining notes are on the crystal's structure and ground state.", "r²SCAN puts the magnetic metals Cr, Fe and Co too low in energy beside many of their compounds, so one that has been made can seem unstable, most of all where that element is among its competing phases.", "r²SCAN can give a metal moments that are too large, or that the real one lacks, and can choose the wrong order."], "structure": {"cell": {"a": 3.786, "b": 7.048, "c": 11.366}, "sites": [["Co", "2a", 0, 0, 0], ["Co", "4i", 0, 0, 0.3302], ["Co", "4j", 0.5, 0, 0.1669], ["Ni", "2d", 0.5, 0, 0.5], ["Ir", "4h", 0, 0.2487, 0.5], ["Ir", "8l", 0, 0.2507, 0.1661]], "relaxed_in": "r²SCAN", "starting_structure": "a calculated one from the Alexandria database"}, "values": {"is_altermagnet": false, "largest_spin_moment_within_a_sphere_μB": 2.12}, "ground_state": {"method": "r²SCAN", "program": "dft", "energy_above_hull_meV_per_atom": 67, "magnetic_order": "antiferromagnetic"}, "notes_on_the_results": {"notes": ["In the calculated order, spins are parallel out to 2.70 Å, and opposed in all of the Co1–Ni pairs at 3.52 Å and in all of the Co2–Co3 pairs at 3.52 Å. An element's sites are numbered as they come in the structure. The real crystal's pattern can be another.", "It isn't an altermagnet, since a translation takes one spin's atoms to the other's, which makes the two spins' bands the same at every k-point. None of the orders that were searched is one."]}}